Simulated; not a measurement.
{"formula": "Th2U2N7", "space_group": "Fd-3m", "property": "magnetic ground state among collinear orders", "method": {"name": "r²SCAN", "program": "dft", "known_error": "On compounds of Ce, Yb and the actinides in our tests, it told rightly whether a magnet has a net moment or is an antiferromagnet in 29 of 41, and gave moments to 30 of 43 that have no magnetic order. Its competing phases and elements may have used any of our builds. Put on one zero, their energies agreed within 0.13 meV per atom in nine of ten, but about one magnetic run in fifty ended in another state."}, "notes": ["The values leave out spin–orbit coupling.", "In our tests against measurement, r²SCAN bound U₂N₃ too strongly, by 0.12 to 0.15 eV per atom, though it had UN's formation energy right."], "structure": {"origin_choice": 2, "cell": {"a": 10.947}, "sites": [["Th", "16c", 0, 0, 0], ["U", "16d", 0.5, 0.5, 0.5], ["N", "8a", 0.125, 0.125, 0.125], ["N", "48f", 0.4133, 0.125, 0.125]], "relaxed_in": "r²SCAN", "starting_structure": "a calculated one from the Alexandria database"}, "values": {"magnetic_order": "none", "kind_of_order_is_decided_in_this_method": true, "net_moment_μB_per_formula_unit": 0.0}, "ground_state": {"method": "r²SCAN", "program": "dft", "energy_above_hull_meV_per_atom": 24}, "notes_on_the_results": {"notes": ["No lower state came from starting with parallel or opposed spins.", "The ground state's Fermi level lies about 0.1 eV below a gap of about 1.4 eV, with 2 holes between them for every 22 atoms. DFT can miss strong correlation in the 5f bands of uranium, so the real states at the Fermi level may be quite different.", "Spin–orbit coupling takes the ground state's density of states at the Fermi level from 0.57 to 0.44 per eV per atom."]}}